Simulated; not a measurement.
{"formula": "Y2Ru2Si", "space_group": "C2/c", "property": "relaxed structure and formation energy", "method": {"name": "r²SCAN", "program": "dft", "known_error": "On alloys and other crystals with few anions or none in our tests, it missed measured formation enthalpies by 0.05 eV per atom and volumes by 1.5% on average. Its competing phases and elements may have used any of our builds. Put on one zero, their energies agreed within 0.13 meV per atom in nine of ten, but about one magnetic run in fifty ended in another state."}, "notes": ["A learned potential took the relaxation's first steps, and DFT finished it. No distortion of lower symmetry was looked for, except any that an order of spins or orbitals brings, so the crystal may be unstable against one.", "The hull is built from a list of measured and predicted phases of these elements, in the same method. Most of those were relaxed by a learned potential and then loosely by DFT, which in a few left the potential's cell as it was.", "In our tests the cohesive energies of 22 transition metals missed by 0.4 eV per atom on average, and a compound carries its elements' errors in proportion.", "The states at the Fermi level are averaged over about 0.1 eV.", "The formation energy is relative to hcp Y (ferromagnetic in r²SCAN, unlike the real metal; the moments lower that metal by about 40 meV per Y atom), hcp Ru and diamond Si.", "Our list of phases has no other structure of this formula, so none was compared."], "values": {"formation_energy_eV_per_atom": -0.619, "energy_above_hull_meV_per_atom": 43, "cohesive_energy_eV_per_atom": 5.72, "band_gap_eV": 0.0, "states_at_fermi_level_per_eV_per_atom": 0.43, "unenhanced_sommerfeld_coefficient_mJ_per_K2_per_mol_of_atoms": 1.02, "density_g_per_cm3": 6.91, "volume_Å3_per_atom": 19.62, "magnetic_order": "none", "dimensions_of_bonding": 3, "is_polar": false, "nearest_neighbours_Å": {"Ru–Si": 2.42, "Y–Ru": 2.86}, "neighbours": {"Y": "6 Ru at 2.86 to 3.18 Å, 4 Si at 3.04 to 3.55 Å and 5 Y (2 at 3.52, 1 at 3.57 and 2 at 3.63 Å)", "Ru": "2 Si at 2.42 and 2.46 Å, 2 Ru at 2.69 and 3.09 Å and 6 Y at 2.86 to 3.18 Å", "Si": "4 Ru (2 at 2.42 and 2 at 2.46 Å) and 8 Y at 3.04 to 3.55 Å"}, "shortest_distances_of_other_pairs_Å": {"Si–Si": 3.78}, "lowest_mixture_of_other_formulas": [{"formula": "YRuSi", "space_group": "P4/nmm", "share_of_atoms": 0.6, "formation_energy_eV_per_atom": -0.886, "structure_is_by_analogy": true}, {"formula": "Y3Ru2", "space_group": "I4/mmm", "share_of_atoms": 0.25, "formation_energy_eV_per_atom": -0.331, "structure_is_by_analogy": true}, {"formula": "YRu2", "space_group": "P6_3/mmc", "share_of_atoms": 0.15, "formation_energy_eV_per_atom": -0.314, "structure_is_from": "the Materials Project"}], "energy_above_that_mixture_meV_per_atom": 43}, "structure": {"cell": {"a": 10.137, "b": 5.451, "c": 7.277, "beta": 102.56}, "sites": [["Y", "8f", 0.1419, 0.1426, 0.1418], ["Ru", "8f", 0.1325, 0.3552, 0.5134], ["Si", "4e", 0, 0.5946, 0.25]], "relaxed_in": "r²SCAN", "before_relaxation": {"source": "a calculated one from the Alexandria database", "space_group": "C2/c", "cell": {"a": 10.14, "b": 5.498, "c": 7.317, "beta": 102.6}, "sites": [["Y", "8f", 0.1425, 0.1417, 0.1419], ["Ru", "8f", 0.133, 0.3563, 0.513], ["Si", "4e", 0, 0.5953, 0.25]]}}, "notes_on_the_results": {"notes": ["The relaxed crystal is itself among the listed phases, one from Alexandria.", "No lower state came from starting with parallel spins."]}, "run_times": {"relaxation_and_ground_state": ["The learned potential PET-MAD, first guess at the structure, which DFT may not use (10 atoms): 13 s on 4 vCPUs (Intel Xeon).", "r²SCAN single point, 2 runs (10 atoms): 13 s (50 k-points, spin-polarised) and 15 s (192 k-points, light settings) on 4 vCPUs (AMD EPYC).", "r²SCAN single point, 3 runs (10 atoms): from 7 s to 11 s (both of those: 192 k-points, spin-polarised, light settings) on 16 vCPUs (AMD EPYC), summing to 28 s.", "r²SCAN relaxation (10 atoms, 200 k-points, 6 steps): 13 s on 16 vCPUs (AMD EPYC).", "r²SCAN single point with band energies (10 atoms, 245 k-points, bands at 320 k-points): 14 s on 16 vCPUs (AMD EPYC).", "Together these used 17 vCPU-minutes."]}}